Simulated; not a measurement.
{"formula": "Y5RuBi2", "space_group": "Pnma", "property": "electric field gradients and quadrupole couplings", "method": {"name": "r²SCAN+rVV10", "program": "dft", "known_error": "In our tests on 74 crystals, none a known magnet or with a U, 83 quadrupole couplings lay typically 10% from the measured ones, but small ones can be far off, and in four salts with nearly degenerate d orbitals Fe's Mössbauer splittings were mostly 1.6 to 3 times too large."}, "notes": ["The gradients are for atoms at rest. Vzz is the tensor's principal value of largest size. A coupling is the size of eQVzz/h, for the isotope's tabulated quadrupole moment Q (Stone, IAEA, INDC(NDS)-0833, 2021, and for Bi arXiv:2503.19488). A site's number counts its element's sites in the structure's order. The gradients are calculated with harder PAW data than usual, which can change the gradients at elements other than Bi by about a tenth.", "Spin–orbit coupling is left out, which can move the gradients at and beside Bi. In our tests it moved some heavy elements' by next to nothing, and Bi's in Bi₂Se₃ by over half."], "caution": "Some of these results are doubtful; see the notes after them.", "values": {"sites": {"Y1": {"Vzz_1e21_V_per_m2": -1.94, "asymmetry": 0.84}, "Y2": {"Vzz_1e21_V_per_m2": -2.86, "asymmetry": 0.45}, "Y3": {"Vzz_1e21_V_per_m2": -3.82, "asymmetry": 0.4}, "Y4": {"Vzz_1e21_V_per_m2": -5.75, "asymmetry": 0.65}, "Ru": {"Vzz_1e21_V_per_m2": 5.22, "asymmetry": 0.73, "isotope": "101Ru", "quadrupole_coupling_size_MHz": 58.1, "highest_NQR_line_MHz": 16.1}, "Bi": {"Vzz_1e21_V_per_m2": -10.8, "asymmetry": 0.95, "Vzz_axis": "at 39° to its shortest bond (to Y)", "isotope": "209Bi", "quadrupole_coupling_size_MHz": 110, "highest_NQR_line_MHz": 16.9}}}, "structure": {"cell": {"a": 12.386, "b": 8.957, "c": 7.981}, "sites": [["Y", "4c", 0.003, 0.25, 0.0519], ["Y", "4c", 0.1912, 0.25, 0.6227], ["Y", "4c", 0.294, 0.25, 0.157], ["Y", "8d", 0.0661, 0.5394, 0.324], ["Ru", "4c", 0.0099, 0.25, 0.4284], ["Bi", "8d", 0.1722, 0.0076, 0.9315]], "relaxed_in": "r²SCAN+rVV10", "starting_structure": "a guess, made by putting other elements into another crystal's structure, and relaxing or resizing it with learned potentials"}, "ground_state": {"method": "r²SCAN+rVV10", "program": "dft", "energy_above_hull_meV_per_atom": 0, "magnetic_order": "ferromagnetic", "kind_of_order_is_decided_in_this_method": false}, "notes_on_the_results": {"notes": ["The run for the nuclei lost most of the crystal's weak moments, so its values aren't those of the magnetic state.", "By Löwdin's projections, Bi's p orbital along the axis of Vzz holds 1.31 electrons, and the two across it 1.31 each on average. These counts move charge from anions to cations, so they compare only between sites with like neighbours, and to about 0.03 electron. In our tests an imbalance of under 0.2 electron followed the gradient poorly.", "At Y1, Y2, Y3, Y4 and Ru, a coarser mesh of k-points may change the gradient by up to a quarter, or by 0.04 × 10²¹ V/m² where it is small.", "Where the asymmetry is near 1, Vzz's sign and axis say little.", "The remaining notes are on the crystal's structure and ground state.", "The magnetic order is undecided, since the lowest states are too close to rank with confidence. DFT often gives a metal weak moments that the real one lacks, so this one's may not be real.", "The moments vanish in a run with spin–orbit coupling, so the magnetic order that is given may exist only without it."]}, "run_times": {"this_property": ["r²SCAN+rVV10 single point with electric field gradients, 2 runs (32 atoms, spin-polarised, 800 eV cutoff): 12 min (72 k-points) and 32 min (120 k-points) on 16 vCPUs.", "r²SCAN+rVV10 single point, 2 runs (32 atoms, 96 k-points, spin-polarised): 4.3 to 13 min each on 16 vCPUs.", "Together these used 16 vCPU-hours."]}}